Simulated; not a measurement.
{"formula": "La2NiGeO6", "space_group": "P2_1/c", "property": "band gap and magnetic moments under pressure", "method": {"name": "r²SCAN+U (U = 2.4 eV on Ni), from cells of slightly less and more volume with the shape and atoms relaxed, at 0 K", "program": "dft", "known_error": "In our tests of r²SCAN on nine mostly stiff crystals without moments, the gap's dE/d ln V was on average 1.0 eV from the measured one and its dE/dP 7 meV per GPa, though a soft crystal's error per GPa can be many times that, and those tests say nothing of a magnet's slopes."}, "notes": ["The remaining notes are on the crystal's structure and ground state.", "In our tests on oxides of divalent Mn or Ni, the gap in r²SCAN with a U was mostly too narrow, by up to 1.8 eV.", "r²SCAN+U can choose the wrong magnetic order, or give one to a crystal that really has none."], "structure": {"cell": {"a": 5.525, "b": 5.492, "c": 9.522, "beta": 125.26}, "sites": [["La", "4e", 0.2553, 0.023, 0.75], ["Ni", "2a", 0, 0, 0], ["Ge", "2d", 0.5, 0, 0.5], ["O", "4e", 0.1907, 0.0092, 0.2611], ["O", "4e", 0.2741, 0.7149, 0.0375], ["O", "4e", 0.3256, 0.2335, 0.0381]], "relaxed_in": "r²SCAN+U (U = 2.4 eV on Ni)", "starting_structure": "a calculated one from the Alexandria database"}, "values": {"gap_slope_with_pressure_meV_per_GPa": 6.7, "gap_slope_with_log_volume_eV": -1.12, "least_direct_gap_slope_with_log_volume_eV": -1.1, "log_moment_slope_with_log_volume": 0.03, "hydrostatic_bulk_modulus_GPa": 167}, "ground_state": {"method": "r²SCAN+U", "program": "dft", "energy_above_hull_meV_per_atom": 0, "band_gap_eV": 3.63, "magnetic_order": "antiferromagnetic"}, "notes_on_the_results": {"notes": ["With 2% less and more volume (steps of 0.02 in ln V), and the shape and atoms relaxed, in the same magnetic order, the pressure changes by +3.49 and −3.18 GPa, which is a bulk modulus of 167 GPa. Each 1% of volume changes a by 0.21%, b by 0.42% and c by 0.31%, and the angles too.", "The r²SCAN+U gap changes by +20 meV when squeezed and by −25 meV when stretched, so dE/d ln V is −1.12 eV and dE/dP is 6.7 meV per GPa.", "The least direct gap changes by +19 meV when squeezed and by −25 meV when stretched, so its dE/d ln V is −1.10 eV and its dE/dP is 6.6 meV per GPa.", "The integral of the spin density's size, which is 0.20 μB per atom, changes by −0.06% when squeezed and by +0.06% when stretched, so d ln m/d ln V is 0.03."]}, "run_times": {"this_property": ["r²SCAN+U relaxation in a fixed cell, 9 runs (40 atoms, 96 k-points, spin-polarised): from 69 s (2 steps) to 2.3 min (4 steps) on 16 vCPUs (AMD EPYC), summing to 16 min.", "r²SCAN+U single point with band energies, 3 runs (40 atoms, 96 k-points, spin-polarised): from 53 s to 75 s (both of those: bands at 55 k-points) on 16 vCPUs (AMD EPYC), summing to 3.2 min.", "Together these used 5.1 vCPU-hours."]}}